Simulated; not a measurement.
{"formula": "CdTe", "space_group": "F-43m", "property": "surface energy and band edges", "of": {"face": "(2 1 1)", "terminations": ["CdTe, with CdTe at 1.33 Å beneath it as cut", "CdTe, with CdTe at 1.33 Å beneath it as cut"]}, "method": {"name": "r²SCAN+rVV10 on a slab", "program": "dft"}, "notes": ["The cut breaks 7.7 Cd–Te (2.82 Å) bonds per nm², for the two new faces together.", "The slab's two sides end in the same planes, but their atoms may lie differently, so its energy and stress are their means, and any pair of numbers has one for each.", "The slab is bare and stoichiometric. A learned potential (PET-OMat) chose its cut.", "The values leave out spin–orbit coupling.", "The remaining notes are on the crystal's structure and ground state.", "Without spin–orbit coupling, a narrow gap in r²SCAN+rVV10 of a compound of Sb, Te, Hg or Tl can be too wide as well as too narrow.", "With spin–orbit coupling a gap in r²SCAN+rVV10 is usually too narrow, so it needn't be nearer the real one than the gap without."], "caution": "Some of these results are doubtful; see the notes after them.", "values": {"mean_surface_energy_J_per_m2": null, "ionisation_energy_eV": null, "electron_affinity_eV": null}, "structure": {"cell": {"a": 6.52}, "sites": [["Cd", "4a", 0, 0, 0], ["Te", "4c", 0.25, 0.25, 0.25]], "relaxed_in": "r²SCAN+rVV10", "starting_structure": "a measured one from the Crystallography Open Database", "slab": {"atoms": 32, "thickness_A": 21.3, "surface_cell": {"a": 4.61, "b": 11.29, "gamma": 90.0}}}, "measured": ["The measured ionisation energy is 5.78 eV, on the (110) face (quoted by Ye, arXiv:1603.01428, 2016).", "The measured electron affinity is 4.28 eV (quoted by Devi et al., Beilstein Journal of Nanotechnology, 2025).", "A measured value depends on the face, and on how clean and flat the surface was."], "ground_state": {"method": "r²SCAN+rVV10", "program": "dft", "energy_above_hull_meV_per_atom": 0, "magnetic_order": "none"}, "notes_on_the_results": {"notes": ["As cut, the slab has an electric field inside, from a polar cut or from charge that passes between its sides, and it wasn't relaxed. Another termination of this face needn't have one. Such a field tilts a slab's levels, and makes its energy depend on its thickness. So its figures are unreliable, and none is given as a value."], "on_the_method": {"known_error": "None applies, since it gives no value."}}, "run_times": {"this_property": ["The learned potential PET-OMat, screening and relaxations of candidate slabs, 4 runs (at most 128 atoms): from 16 s (1 face) to 38 s (7 faces) on 16 vCPUs, summing to 2.1 min.", "r²SCAN+rVV10 relaxation in a fixed cell, 4 runs (cell with vacuum): from 67 s (14 atoms, 12 k-points, 4 steps) to 2.7 min (28 atoms, 9 k-points, 3 steps) on 16 vCPUs (AMD EPYC), summing to 7.3 min.", "r²SCAN+rVV10 single point, 10 runs: from 6 s (4 atoms, 128 k-points) to 2.9 min (20 atoms, 16 k-points, cell with vacuum) on 4 vCPUs (AMD EPYC), summing to 9.1 min.", "r²SCAN+rVV10 single point, 9 runs: from 19 s (2 atoms, 3,168 k-points) to 13 min (28 atoms, 72 k-points, cell with vacuum) on 16 vCPUs, summing to 32 min.", "r²SCAN+rVV10 single point (64 atoms, 30 k-points, cell with vacuum): 13 min on 32 vCPUs (AMD EPYC).", "r²SCAN+rVV10 single point with band energies, 2 runs (cell with vacuum): 88 s (20 atoms, 20 k-points, bands at 22 k-points) and 2.6 min (28 atoms, 16 k-points, bands at 16 k-points) on 16 vCPUs (AMD EPYC).", "r²SCAN+rVV10 single point with band energies, 2 runs (2 atoms, bands at 1 k-point): 3 s (5×5×5 k-mesh) and 4 s (6×6×6 k-mesh) on 4 vCPUs (AMD EPYC).", "HSE06 single point, 3 runs: from 14 s (2 atoms, 6×6×6 k-mesh) to 3.5 min (20 atoms, 4 k-points, cell with vacuum) on 16 vCPUs, summing to 6.3 min.", "Together these used 21 vCPU-hours.", "These runs were for 5 cuts of its faces together."]}}